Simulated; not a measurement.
{"formula": "C12H13NO3RuSi", "space_group": "P-1", "property": "band gap", "method": {"name": "HSE06, without phonons or spin–orbit coupling, but for the values that name the coupling", "program": "dft", "known_error": ""}, "notes": ["If this gap lies between the filled and the empty d levels of Ru, excitations within that shell can absorb light far below it.", "Coordinates of k are in the reciprocal axes of the conventional cell."], "values": {"band_gap_eV": 3.53, "gap_type": "indirect", "valence_top_at": "zone-boundary point k = (0.5, 0.5, 0.5)", "conduction_bottom_at": "zone-boundary point k = (0, 0, 0.5)", "least_direct_gap_eV": 3.56, "least_direct_gap_at": "zone-boundary point k = (0.5, 0.5, 0.5)", "band_gap_with_spin_orbit_eV": 3.53}, "structure": {"cell": {"a": 8.592, "b": 9.296, "c": 9.347, "alpha": 69.95, "beta": 81.54, "gamma": 72.56}, "sites": [["N", "2i", 0.2028, 0.1864, 0.058], ["H", "2i", 0.041, 0.2624, 0.4238], ["H", "2i", 0.1303, 0.4123, 0.4233], ["H", "2i", 0.1094, 0.1365, 0.8939], ["H", "2i", 0.0885, 0.4, 0.7016], ["H", "2i", 0.1782, 0.6033, 0.7659], ["H", "2i", 0.1957, 0.2171, 0.5498], ["H", "2i", 0.2818, 0.5294, 0.0228], ["H", "2i", 0.3954, 0.9401, 0.4597], ["H", "2i", 0.4372, 0.4608, 0.23], ["H", "2i", 0.4068, 0.7139, 0.7713], ["H", "2i", 0.4417, 0.1831, 0.7297], ["H", "2i", 0.4902, 0.6802, 0.5973], ["H", "2i", 0.4777, -0.0096, 0.878], ["Ru", "2i", 0.222, 0.9513, 0.2243], ["Si", "2i", 0.3222, 0.2293, 0.2965], ["C", "2i", 0.0047, 0.0336, 0.3009], ["C", "2i", 0.1337, 0.375, 0.8121], ["C", "2i", 0.1543, 0.2867, 0.4347], ["C", "2i", 0.1458, 0.2266, 0.9194], ["C", "2i", 0.1834, 0.4868, 0.8479], ["C", "2i", 0.2261, 0.8598, 0.0695], ["C", "2i", 0.2419, 0.445, 0.9913], ["C", "2i", 0.2473, 0.7529, 0.3724], ["C", "2i", 0.2494, 0.2951, 0.0966], ["C", "2i", 0.3902, 0.0118, 0.3401], ["C", "2i", 0.4812, 0.9378, 0.2315], ["C", "2i", 0.4808, 0.333, 0.2882], ["O", "2i", 0.1248, 0.9176, 0.6524], ["O", "2i", 0.2288, 0.7985, -0.0197], ["O", "2i", 0.2645, 0.6295, 0.4632]], "relaxed_in": "r²SCAN+rVV10", "starting_structure": "a measured one from the Crystallography Open Database"}, "ground_state": {"method": "r²SCAN+rVV10", "program": "dft", "energy_above_hull_meV_per_atom": 320, "band_gap_eV": 2.73, "magnetic_order": "none"}, "notes_on_the_results": {"notes": ["Spin–orbit coupling doesn't change the gap in r²SCAN on this structure, and so is taken not to change HSE06's.", "The remaining notes are on the crystal's structure and ground state.", "Its volume ends 10% smaller than in the measured structure from which it began. The calculation leaves out thermal and zero-point expansion."]}, "run_times": {"this_property": ["HSE06 single point with band energies (62 atoms, 12 k-points, bands at 7 k-points): 40 s on 32 vCPUs (Intel Xeon).", "r²SCAN single point, 2 runs (62 atoms): 12 s (3×3×3 k-mesh) and 18 s (64 k-points) on 16 vCPUs (AMD EPYC).", "r²SCAN single point with band energies, 3 runs (62 atoms, 3×3×3 k-mesh): from 18 s (bands at 30 k-points) to 32 s (bands at 44 k-points) on 16 vCPUs, summing to 81 s.", "r²SCAN+SOC single point with band energies (62 atoms, 3×3×3 k-mesh, with a search for the band edges over many further k-points): 31 s on 16 vCPUs (AMD EPYC).", "Together these used 59 vCPU-minutes.", "Of these, the runs added for a study of the band edges with spin–orbit coupling (methods run: r²SCAN, r²SCAN+SOC) used 38 vCPU-minutes.", "A calculation may also rest on runs that weren't added for it."]}}